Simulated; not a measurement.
{"formula": "ZnRh2O4", "space_group": "Fd-3m", "property": "point defect", "of": {"defect": "In on Zn's site"}, "method": {"name": "HSE06 supercell at one k-point, with the atoms held where r²SCAN left them after a search in PBEsol, and corrected for its size", "program": "VASP 6.6.1, with our DFT code for the band gap and the permittivities, and pydefect 0.10.1 for the correction"}, "notes": ["Charges from +1 to −1 were calculated, in a supercell of 84 atoms whose images lie 10.4 Å apart. There, at one mean-value k-point, away from Γ, VASP relaxed nine defect structures with PBEsol, and then, with r²SCAN, the best at each charge that the defect held. A relaxation stops, often at its first step in the second functional, once it is predicted to gain under 4 meV more in the first or 8 meV in the second, and that gain is counted. One that runs out of steps may have up to 50 meV left. The size correction (after Kumagai and Oba) uses a static permittivity of 11.0.", "Only the nearest neighbours are listed, so longer bonds may be left out.", "In such a compound of Rh, HSE06's gap may be too wide as well as too narrow, and the levels' depths err with it.", "The remaining notes are on the crystal's structure and ground state.", "The gap of an oxide of Zn, Cd, In or tetravalent Sn in r²SCAN is often half the real one."], "caution": "Some of these results are doubtful; see the notes after them.", "structure": {"origin_choice": 2, "cell": {"a": 8.521}, "sites": [["Zn", "8a", 0.125, 0.125, 0.125], ["Rh", "16d", 0.5, 0.5, 0.5], ["O", "32e", 0.2599, 0.2599, 0.2599]], "relaxed_in": "r²SCAN", "starting_structure": "a measured one from the Crystallography Open Database"}, "values": {"host_band_gap_eV": 2.9, "stable_charges": [1, 0], "further_charges_may_be_stable": true, "transition_levels": [{"charges": "+1/0", "above_valence_band_eV": null, "below_conduction_band_eV": null}]}, "ground_state": {"method": "r²SCAN", "program": "our DFT code", "energy_above_hull_meV_per_atom": 0, "magnetic_order": "none"}, "notes_on_the_results": {"notes": ["VASP then ran HSE06 on three of the defect's structures and on the perfect cell, with the atoms held. Those are the states that were stable in r²SCAN or might become so, and the hybrid hasn't tested any other charge. The valence-band top is the perfect cell's highest level, moved by r²SCAN's step from its k-point to the true top, and the gap of 2.9 eV is HSE06's by our DFT code.", "A carrier that is widely spread in r²SCAN isn't shown to be localised in the hybrid. In so small a cell its exchange with itself and the size correction then make its level too deep, so that isn't settled.", "As the Fermi level rises through the gap, the defect's charge goes from +1 to 0. (+1/0) isn't settled, and came out 2.57 eV above the valence-band top and 0.33 eV below the conduction-band bottom. No negative state was found to be stable in the gap (though the crossing (0/−1) lies only 0.04 eV inside the conduction band).", "Counting from the valence-band top, the study from r²SCAN's energies, in the same gap, has (+1/0) at 2.81 eV.", "At a charge of +1, it has 4 O at 2.05 Å, where Zn had 4 O at 1.99 Å. At a charge of 0, with one unpaired electron, it has 4 O at 2.09 Å, where Zn had 4 O at 1.99 Å.", "This method has missed carriers that trap themselves on low-spin Co in its oxides, so it may miss one on Rh here, and a level near a band edge may in truth be deeper. At a charge of −1 the extra electrons spread widely from each of the search's usual starting structures that settled in PBEsol, whose conduction band lies too low. So three distorted starting structures were relaxed again at a k-point where that band lies 0.14 eV higher. The lowest structure that kept those electrons localised gave no such state back at the usual k-point, with its atoms held. A DX centre isn't ruled out."], "on_the_method": {"known_error": "Twenty donors' levels were 0.13 eV from measured ones on average, but the eight deeper than 0.1 eV were 0.3 off and the worst 1.2."}}, "run_times": {"this_property": ["Our DFT code, r²SCAN single point (14 atoms, 4×4×4 k-mesh): 4 s on 4 vCPUs (AMD EPYC 9R14).", "Our DFT code, HSE06 single point with band energies (14 atoms, 5×5×5 k-mesh, bands at 3 k-points): 57 s on 16 vCPUs (AMD EPYC).", "Our DFT code, r²SCAN single point with band energies (14 atoms, 5×5×5 k-mesh, bands at 4 k-points): 7 s on 4 vCPUs (AMD EPYC).", "Our DFT code, r²SCAN DFPT Γ-point phonons, permittivity and Born charges with their ground state (14 atoms, 5×5×5 k-mesh, further k-points of its own for the field's response): 37 s on 16 vCPUs (AMD EPYC).", "pydefect, finite-size charge corrections, 13 runs: 2 to 3 s each on 4 vCPUs, summing to 35 s.", "Its runs, timed or not, include those on the perfect crystal, and the semilocal search for the defect's structures."]}}